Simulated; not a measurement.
{"formula": "NbMnSb", "space_group": "F-43m", "property": "magnetic ground state among collinear orders", "method": {"name": "r²SCAN", "program": "dft", "known_error": "On metals of V to Ni other than oxides and halides in our tests, it told rightly whether a magnet has a net moment or is an antiferromagnet in 82 of 96, made strong magnets' net moments 14% too large on average, and gave moments to 13 of 22 that have no magnetic order. Its competing phases and elements may have used any of our builds. Put on one zero, their energies agreed within 0.13 meV per atom in nine of ten, but about one magnetic run in fifty ended in another state."}, "notes": ["The moments are spins alone, and a site's is that within a sphere whose radius is about 0.4 of its atom's shortest bond.", "The values with spin–orbit coupling rest on a further run, with no atom moved and the spins started along c. All the others leave it out.", "r²SCAN can give a metal moments that are too large, or that the real one lacks, and can choose the wrong order."], "caution": "Some of these results are doubtful; see the notes after them.", "structure": {"cell": {"a": 6.082}, "sites": [["Nb", "4a", 0, 0, 0], ["Mn", "4c", 0.25, 0.25, 0.25], ["Sb", "4b", 0.5, 0.5, 0.5]], "relaxed_in": "r²SCAN", "starting_structure": "a calculated one from the Open Quantum Materials Database"}, "values": {"magnetic_order": "ferrimagnetic", "kind_of_order_is_decided_in_this_method": true, "net_moment_μB_per_formula_unit": 1.0, "magnetisation_T": 0.21, "site_moments_μB": {"Nb": -0.84, "Mn": 2.16}, "spin_polarisation_at_fermi_level_percent": -100, "whole_band_gap_of_the_insulating_spin_eV": 1.19, "with_spin_orbit": {"sizes_of_spin_moments_μB": {"Nb": 0.84, "Mn": 2.16}, "net_spin_moment_μB_per_formula_unit": 1.0}, "without_it_on_the_same_k_points": {"sizes_of_spin_moments_μB": {"Nb": 0.84, "Mn": 2.16}, "net_spin_moment_μB_per_formula_unit": 1.0}, "list_of_orders": [{"order": "the ground state's order (spins opposed in all of the Mn–Nb pairs at 2.63 Å, none of the Nb–Nb pairs at 4.30 Å and none of the Mn–Mn pairs at 4.30 Å)", "energy_meV_per_magnetic_atom": 0}, {"order": "spins opposed in 3/4 of the Mn–Nb pairs at 2.63 Å, none of the Nb–Nb pairs at 4.30 Å and half of the Mn–Mn pairs at 4.30 Å (0.4 μB on Nb)", "energy_meV_per_magnetic_atom": 93}, {"order": "spins opposed in 2/3 of the Mn–Mn pairs at 4.30 Å (no moment on Nb)", "energy_meV_per_magnetic_atom": 146}]}, "ground_state": {"method": "r²SCAN", "program": "dft", "energy_above_hull_meV_per_atom": 121}, "notes_on_the_results": {"notes": ["By their coarse meshes of k-points, the list's energies can be several meV off.", "The polarisation is averaged over about 0.1 eV, and is negative since it favours the minority spin.", "This is the lowest state found from 13 collinear starts. The list's distances and energies, per Mn, are from rougher runs with fewer k-points, on the structure relaxed from parallel spins. Some spins of a parallel start turned over by themselves, so there is no relaxed parallel state to compare with. The list leaves out further states, from +165 up.", "It is a half-metal, with its gap in the majority spin."]}}